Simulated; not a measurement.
{"material": "amorphous Al₀.₅Ba₀.₅O₀.₇₆N₀.₃₃ on GaN", "family": "amorphous insulators on GaN and silicon carbide", "design": {"channel": "GaN", "host": "Ba", "guest": "Al", "share": 0.5, "nitrogen": 0.3}, "what": "one cell of amorphous Al₀.₅Ba₀.₅O₀.₇₆N₀.₃₃", "formula": "Al26Ba26N18O38", "method": "Quenched from the melt with the learned potential PET-MAD, which also gave the vibrations, and relaxed with its cell in r²SCAN (our DFT code). The gap with vibrations is from one snapshot, so its difference from the gap at rest is noisy. A gap is at Γ. It passes over one filled level for every 20 anions, and up to as many empty ones that are spread over fewer than ten atoms. The optical permittivity is from r²SCAN in VASP.", "check_against_measurements": {"summary": "Barriers for holes were compared with 18 photoemission values from three groups, mostly of simple oxides on GaN. A change of insulator within one group's values was 0.63 eV off, against 1.03 eV for predicting no change, but among the metal oxides alone it was hardly better than predicting no change. Barriers for electrons failed the same check (1.6 eV off, no better than no change), and oxynitrides, the interface's own dipole and the other properties are unchecked.", "properties": {"barrier for holes": {"bar": "missed, with an error in a change of 0.63 eV, where 0.5 was allowed and predicting no change gives 1.03", "least_change_taken_as_resolved": "0.65 eV"}}, "failed": {"barrier for electrons": "an error in a change of 1.63 eV, against a bar of 0.50 and 1.60 for predicting no change"}}, "known_limit": "Against 12 measured cases on GaN and SiC, ten of this method's conduction edges were within about 0.8 eV, as often high as low. MgO's was about 3 eV too low, and that of an oxide of Al and Ti 1.5 eV too high. So a change in the barrier for electrons between insulators was no better than predicting none.", "caveats": ["By our own rule, a cell is partly crystallised if its cations' strongest Bragg peak is over half a perfect crystal's. Glassy ones have 0.15 to 0.4 of it, and some lie between.", "The hybrid's gaps of these glasses can miss those of real films by about 2 eV either way. Silica's is 9.9 eV against a measured 8.9 (Afanas'ev and Stesmans, 2000), and MgO's barriers on GaN are 2.3 eV for holes and 0.1 for electrons, against a measured 1.2 and 2.8 (Supardan and colleagues, 2019)."], "quench_ps": 13.8, "partly_crystallised": false, "gap_ev": {"r2scan": 1.779, "hse06": 2.451, "dielectric_dependent_pbe0": 3.374, "dielectric_dependent_pbe0_with_vibrations": 3.371}, "cations": {"Al": {"anions_around": 4.0, "median_bond_angstrom": 1.828}, "Ba": {"anions_around": 5.077, "median_bond_angstrom": 2.734}}, "largest_force_left_ev_angstrom": 0.052, "structure_from_learned_potential": {"lattice_angstrom": [[12.646, 0.0, 0.0], [0.0, 12.646, 0.0], [0.0, 0.0, 12.646]], "sites_fractional": [["Ba", 0.8578, 0.6517, 0.7579], ["O", 0.7616, 0.4069, 0.4607], ["N", 0.199, 0.2086, 0.0302], ["Al", 0.7998, 0.6384, 0.2229], ["Al", 0.9129, 0.8993, 0.7249], ["Ba", 0.1752, 0.4989, 0.8878], ["O", 0.8948, 0.8801, 0.3167], ["Al", 0.4282, 0.4427, 0.9201], ["Al", 0.1496, 0.3189, 0.109], ["O", 0.3387, 0.9861, 0.7639], ["Al", 0.7881, 0.4498, 0.1496], ["N", 0.4949, 0.6465, 0.7576], ["Ba", 0.7761, 0.9195, 0.4844], ["Al", 0.3046, 0.8924, 0.2427], ["Al", 0.471, 0.0358, 0.7951], ["Al", 0.4946, 0.1886, 0.676], ["Ba", 0.4794, 0.4635, 0.6337], ["Ba", 0.5854, 0.66, 0.0604], ["Al", 0.7975, 0.5299, 0.967], ["O", 0.6609, 0.2, 0.3017], ["Ba", 0.7596, 0.9602, 0.9379], ["N", 0.8648, 0.6007, 0.3494], ["O", 0.3864, 0.2056, 0.5917], ["Al", 0.2752, 0.0903, 0.0712], ["O", 0.7382, 0.758, 0.189], ["O", 0.7558, 0.4008, 0.0205], ["Al", 0.3408, 0.9092, 0.8868], ["N", 0.5174, 0.5386, 0.4339], ["O", 0.4522, 0.1744, 0.8123], ["N", 0.682, 0.9598, 0.2635], ["N", 0.685, 0.5271, 0.2352], ["O", 0.2298, 0.9742, 0.5019], ["Ba", 0.2305, 0.163, 0.8097], ["O", 0.6052, 0.8125, 0.5045], ["Ba", 0.555, 0.7964, 0.3125], ["O", 0.4842, 0.9395, 0.8966], ["Ba", 0.275, 0.6924, 0.0832], ["N", 0.7018, 0.6118, 0.9034], ["O", 0.8616, 0.2376, 0.8208], ["Al", 0.6245, 0.0705, 0.3307], ["O", 0.6838, 0.5306, 0.6877], ["Ba", 0.3269, 0.6164, 0.3994], ["N", 0.0477, 0.1376, 0.6734], ["Ba", 0.5267, 0.2842, 0.4312], ["Al", 0.2493, 0.3344, 0.2913], ["Ba", 0.9218, 0.2645, 0.0019], ["N", 0.8542, 0.3721, 0.2479], ["Ba", 0.0053, 0.7494, 0.4051], ["O", 0.2658, 0.9892, 0.9767], ["Al", 0.3875, 0.6711, 0.8476], ["O", 0.2318, 0.4468, 0.3646], ["O", 0.5392, 0.4396, 0.8373], ["Al", 0.4166, 0.4403, 0.1605], ["O", 0.3245, 0.2274, 0.3341], ["O", 0.6728, 0.1188, 0.998], ["Ba", 0.1887, 0.1696, 0.507], ["N", 0.2936, 0.7763, 0.8725], ["Ba", 0.59, 0.8254, 0.7043], ["O", 0.9658, 0.9257, 0.5963], ["O", 0.2901, 0.3755, 0.1529], ["N", 0.8616, 0.571, 0.1012], ["N", 0.3663, 0.5681, 0.9467], ["Al", 0.7993, 0.8882, 0.2125], ["N", 0.1713, 0.8453, 0.2855], ["N", 0.5637, 0.0474, 0.6842], ["O", 0.4826, 0.0726, 0.3106], ["Ba", 0.7966, 0.3565, 0.6468], ["O", 0.0813, 0.6477, 0.0134], ["Al", 0.9901, 0.5444, 0.0297], ["Al", 0.9133, 0.1344, 0.7425], ["Al", 0.9672, 0.0679, 0.5692], ["Ba", 0.1734, 0.8644, 0.6746], ["N", 0.8255, 0.1157, 0.6145], ["O", 0.1256, 0.2877, 0.2442], ["Al", 0.377, 0.1346, 0.2458], ["Ba", 0.6187, 0.2645, 0.1299], ["O", 0.3981, 0.8387, 0.1547], ["Al", 0.6082, 0.5635, 0.8044], ["O", 0.9061, 0.0096, 0.8134], ["Al", 0.342, 0.2807, 0.0323], ["O", 0.4968, 0.3831, 0.257], ["O", 0.2805, 0.0323, 0.2067], ["O", 0.9995, 0.0949, 0.4369], ["Al", 0.5499, 0.5097, 0.2968], ["Ba", 0.5289, 0.9982, 0.0898], ["O", 0.7899, 0.8352, 0.7118], ["Al", 0.6755, 0.1212, 0.6081], ["O", 0.4626, 0.3815, 0.0428], ["N", 0.4024, 0.1664, 0.1032], ["Ba", 0.4401, 0.9927, 0.5113], ["O", 0.9235, 0.5188, 0.9032], ["O", 0.3646, 0.8588, 0.3703], ["Ba", 0.0439, 0.8417, 0.9758], ["O", 0.6412, 0.0789, 0.4731], ["Ba", 0.6844, 0.621, 0.5055], ["O", 0.1975, 0.7515, 0.504], ["Ba", 0.0327, 0.4736, 0.2731], ["O", 0.9975, 0.8064, 0.7877], ["Al", 0.7935, 0.4693, 0.3434], ["Ba", 0.0436, 0.0075, 0.2594], ["Al", 0.2312, 0.8593, 0.4228], ["N", 0.0659, 0.4218, 0.0572], ["N", 0.6162, 0.2592, 0.6388], ["O", 0.4448, 0.5709, 0.2017], ["Ba", 0.6494, 0.2599, 0.8611], ["O", 0.8769, 0.9249, 0.0979], ["O", 0.3225, 0.3477, 0.9046], ["Ba", 0.8383, 0.2185, 0.3826]]}, "structure_after_r2scan": {"lattice_angstrom": [[12.254, -0.052, -0.048], [-0.052, 12.801, -0.053], [-0.048, -0.053, 12.85]], "sites_fractional": [["Ba", 0.8587, 0.6579, 0.7693], ["O", 0.7679, 0.4186, 0.4626], ["N", 0.1923, 0.2046, 0.0319], ["Al", 0.8002, 0.6416, 0.2219], ["Al", 0.9165, 0.9043, 0.7267], ["Ba", 0.1631, 0.4812, 0.8837], ["O", 0.8941, 0.8802, 0.3221], ["Al", 0.4237, 0.4399, 0.9222], ["Al", 0.1408, 0.3152, 0.1075], ["O", 0.3395, 0.9809, 0.7643], ["Al", 0.7815, 0.4548, 0.1503], ["N", 0.4849, 0.6435, 0.7534], ["Ba", 0.7794, 0.9232, 0.4882], ["Al", 0.3082, 0.8876, 0.2378], ["Al", 0.4737, 0.0364, 0.7913], ["Al", 0.4941, 0.187, 0.6728], ["Ba", 0.4788, 0.4576, 0.6326], ["Ba", 0.5792, 0.6649, 0.0658], ["Al", 0.7882, 0.5306, 0.9688], ["O", 0.6708, 0.1982, 0.3044], ["Ba", 0.7734, 0.9678, 0.946], ["N", 0.8675, 0.6047, 0.3464], ["O", 0.3857, 0.2062, 0.5874], ["Al", 0.2723, 0.0882, 0.0689], ["O", 0.7415, 0.7612, 0.1871], ["O", 0.7442, 0.4053, 0.0234], ["Al", 0.3453, 0.9098, 0.8873], ["N", 0.5161, 0.5371, 0.435], ["O", 0.4511, 0.173, 0.8067], ["N", 0.6784, 0.9588, 0.2634], ["N", 0.6814, 0.5348, 0.2368], ["O", 0.2315, 0.97, 0.4934], ["Ba", 0.226, 0.1593, 0.8125], ["O", 0.6033, 0.8154, 0.5079], ["Ba", 0.5611, 0.7909, 0.3164], ["O", 0.4926, 0.9458, 0.8953], ["Ba", 0.2741, 0.6808, 0.0864], ["N", 0.6928, 0.6165, 0.9072], ["O", 0.8645, 0.2425, 0.8174], ["Al", 0.6287, 0.0714, 0.3317], ["O", 0.6837, 0.5334, 0.6929], ["Ba", 0.3208, 0.6083, 0.4], ["N", 0.0542, 0.1431, 0.6729], ["Ba", 0.5263, 0.2806, 0.4294], ["Al", 0.2401, 0.3276, 0.2895], ["Ba", 0.9058, 0.2566, 0.0037], ["N", 0.8481, 0.3781, 0.2473], ["Ba", 0.0065, 0.7499, 0.4045], ["O", 0.2662, 0.9898, 0.9734], ["Al", 0.3798, 0.6675, 0.8482], ["O", 0.225, 0.4362, 0.3672], ["O", 0.5352, 0.4396, 0.8373], ["Al", 0.4141, 0.4351, 0.1625], ["O", 0.3176, 0.2221, 0.3289], ["O", 0.7016, 0.1339, 0.0019], ["Ba", 0.1948, 0.1666, 0.5041], ["N", 0.2946, 0.7781, 0.8815], ["Ba", 0.5855, 0.8241, 0.7074], ["O", 0.9703, 0.9315, 0.6008], ["O", 0.2847, 0.3694, 0.1546], ["N", 0.8576, 0.5724, 0.1008], ["N", 0.3571, 0.5634, 0.9427], ["Al", 0.8011, 0.8907, 0.2158], ["N", 0.1734, 0.837, 0.2822], ["N", 0.5655, 0.0491, 0.6806], ["O", 0.4835, 0.0771, 0.3095], ["Ba", 0.7992, 0.3615, 0.6492], ["O", 0.0817, 0.6434, 0.0063], ["Al", 0.9865, 0.5433, 0.0277], ["Al", 0.9162, 0.1392, 0.7412], ["Al", 0.9702, 0.0716, 0.5712], ["Ba", 0.1786, 0.867, 0.6656], ["N", 0.8287, 0.1171, 0.6164], ["O", 0.1121, 0.2857, 0.2396], ["Al", 0.3747, 0.132, 0.2425], ["Ba", 0.6203, 0.261, 0.1353], ["O", 0.4051, 0.835, 0.1515], ["Al", 0.6009, 0.565, 0.8057], ["O", 0.9121, 0.016, 0.812], ["Al", 0.3382, 0.2777, 0.0343], ["O", 0.4975, 0.3827, 0.2586], ["O", 0.2811, 0.0256, 0.2002], ["O", 0.9983, 0.0939, 0.4394], ["Al", 0.5464, 0.5099, 0.299], ["Ba", 0.532, 0.9939, 0.0938], ["O", 0.7904, 0.8378, 0.7149], ["Al", 0.6782, 0.1242, 0.6074], ["O", 0.4608, 0.3816, 0.0446], ["N", 0.4029, 0.1647, 0.1023], ["Ba", 0.4475, 0.988, 0.5073], ["O", 0.9159, 0.517, 0.9042], ["O", 0.3721, 0.86, 0.3636], ["Ba", 0.0756, 0.8384, 0.9643], ["O", 0.6431, 0.0811, 0.4727], ["Ba", 0.6857, 0.6218, 0.5113], ["O", 0.2052, 0.7506, 0.4998], ["Ba", 0.0325, 0.4799, 0.2646], ["O", 0.0051, 0.8127, 0.786], ["Al", 0.7923, 0.4754, 0.3426], ["Ba", 0.0432, 0.0052, 0.26], ["Al", 0.2365, 0.8556, 0.4166], ["N", 0.0617, 0.4208, 0.0553], ["N", 0.6177, 0.2605, 0.6373], ["O", 0.4361, 0.5656, 0.2044], ["Ba", 0.6449, 0.2626, 0.8618], ["O", 0.8829, 0.9362, 0.1096], ["O", 0.3186, 0.3409, 0.9081], ["Ba", 0.8497, 0.2308, 0.3868]]}, "run_times": ["r²SCAN and HSE06 on the channel's crystal in our DFT code (4 atoms): 11 s on 16 vCPUs (Intel Xeon).", "melt, quench and vibrations of the glass with PET-MAD, 6 runs (108 atoms): 1,152 to 2,392 s each on 4 vCPUs (AMD EPYC, Intel Xeon).", "r²SCAN relaxation of the glass in our DFT code, 6 runs (108 atoms): 239 to 1,113 s each on 16 vCPUs (AMD EPYC, Intel Xeon).", "levels of the glass in our DFT code, once with HSE06 and twice with dielectric-dependent PBE0, 6 runs (108 atoms): 240 to 511 s each on 16 vCPUs (AMD EPYC, Intel Xeon).", "melt and quench of the insulator on the channel with PET-MAD, 10 runs (293 atoms): 1,005 to 2,079 s each on 16 vCPUs (AMD EPYC, Intel Xeon).", "r²SCAN relaxation of the stack in our DFT code, 10 runs (383 atoms): 418 to 1,424 s each on 16 vCPUs (AMD EPYC, Intel Xeon)."]}